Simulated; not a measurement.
{"formula": "NaGd2OsO6", "space_group": "P2_1/c", "property": "magnetic ground state among collinear orders", "method": {"name": "r²SCAN", "program": "dft", "known_error": "On compounds whose moments are Gd's in our tests, it told rightly whether a magnet has a net moment or is an antiferromagnet in 74 of 88, and gave a net moment to 14 of the 68 antiferromagnets. Its competing phases and elements may have used any of our builds. Put on one zero, their energies agreed within 0.13 meV per atom in nine of ten, but about one magnetic run in fifty ended in another state."}, "notes": ["The moments are spins alone, and a site's is that within a sphere whose radius is about 0.4 of its atom's shortest bond. That holds only a third to three quarters of a 4d or 5d ion's spin.", "A label such as O1 counts that element's sites, in the structure's order.", "The values with spin–orbit coupling rest on a further run, with no atom moved and the spins started along c. All the others leave it out.", "With spin–orbit coupling a gap in r²SCAN is usually too narrow, so it needn't be nearer the real one than the gap without.", "The magnetic orders were compared without spin–orbit coupling, which is strong on Os, and can change which is lowest."], "caution": "Some of these results are doubtful; see the notes after them.", "values": {"magnetic_order": "antiferromagnetic", "kind_of_order_is_decided_in_this_method": true, "net_moment_μB_per_formula_unit": 0.0, "site_moments_μB": {"Gd": [6.84, -6.84], "Os": [1.37, -1.37], "O1": [0.14, -0.14], "O2": [0.13, -0.13], "O3": [0.1, -0.1]}, "with_spin_orbit": {"sizes_of_spin_moments_μB": {"Gd": 6.81, "Os": 1.32}}, "without_it_on_the_same_k_points": {"sizes_of_spin_moments_μB": {"Gd": 6.84, "Os": 1.36}}, "list_of_orders": [{"order": "the ground state's order (spins opposed in all of the Os–Os pairs at 5.44 Å, all at 5.57 Å and all of the Gd–Os pairs at 3.22 Å)", "energy_meV_per_magnetic_atom": -12.6}, {"order": "spins opposed in none of the Os–Os pairs at 5.44 Å, half at 5.57 Å and all of the Gd–Os pairs at 3.22 Å", "energy_meV_per_magnetic_atom": -11.6}, {"order": "spins opposed in all of the Os–Os pairs at 5.44 Å, half at 5.57 Å and all of the Gd–Os pairs at 3.22 Å", "energy_meV_per_magnetic_atom": -11.6}, {"order": "Gd opposed to Os (spins opposed in none of the Os–Os pairs at 5.44 Å, none at 5.57 Å and all of the Gd–Os pairs at 3.22 Å)", "energy_meV_per_magnetic_atom": -10.4}, {"order": "parallel spins", "energy_meV_per_magnetic_atom": 0}]}, "structure": {"cell": {"a": 5.435, "b": 5.848, "c": 9.478, "beta": 123.8}, "sites": [["Na", "2a", 0, 0, 0], ["Gd", "4e", 0.2206, 0.0732, 0.745], ["Os", "2d", 0.5, 0, 0.5], ["O", "4e", 0.1485, 0.1727, 0.4452], ["O", "4e", 0.2612, 0.7166, 0.4226], ["O", "4e", 0.4042, 0.0604, 0.2706]], "relaxed_in": "r²SCAN", "starting_structure": "a calculated one from the Open Quantum Materials Database"}, "ground_state": {"method": "r²SCAN", "program": "dft", "energy_above_hull_meV_per_atom": 0}, "notes_on_the_results": {"notes": ["By their coarse meshes of k-points, the list's energies can be several meV off.", "Os spins are opposed in all of the Os–Os pairs at 5.43 Å and in all at 5.57 Å. Gd spins are parallel out to 3.82 Å, and opposed in all of the Gd–Gd pairs at 3.96 Å and in none at 4.12 Å. The spins form alternating (1 0 −2) layers, 1.0 to 2.4 Å apart.", "This is the lowest state found from 21 collinear starts. The list's distances and energies, per Gd or Os atom, are from rougher runs with fewer k-points, on the structure relaxed from parallel spins. With the two compared states relaxed and with the full k-points, this state lies 13.4 meV per Gd or Os atom below parallel spins. The list leaves out further states, from −10.6 up.", "The ground state's band edges weren't searched for again with spin–orbit coupling, so its gap with that may be too wide.", "Without a U, the gap in r²SCAN of a compound with moments on an open d shell can be several times too narrow."]}}